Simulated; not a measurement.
{"formula": "AlB2", "space_group": "P6/mmm", "property": "barrier to an atom's migration", "of": {"atom": "B", "mechanism": "interstitial", "path": "the easiest"}, "method": {"name": "r²SCAN in a supercell, on paths from nudged elastic bands in the learned potential PET-MAD", "program": "The DFT code, with UPET 0.3.1 and ASE 3.30 for the paths"}, "notes": ["The barrier is the least energy, above the lowest form of one isolated interstitial, at which the hops that were found join into an endless path. The energy to make the interstitial, its binding to other defects, and zero-point motion are left out.", "The supercell has 81 atoms and repeats every 9.0 Å, with the crystal's lattice held. The interstitial is neutral, since the crystal is a metal.", "The potential's own figures and the hops' lengths come from structures that the learned potential PET-MAD relaxed and DFT didn't. The potential was trained on r²SCAN.", "Within one search, any second potential only recalculates the energies, with no atom moved, and its figures aren't given here.", "The search follows a limited number of forms and hops, and can miss a lower path.", "Fixed settings of the search for hops, unless a run says otherwise: BFGS relaxes the defect's forms to 0.015 eV/Å or for 150 steps, whichever comes first. Each hop is first relaxed halfway along, in up to 5 of the roomiest ways past the atoms in between. Only hops that may bear on a barrier, and a few more, get a band, by one of those ways. Another way gets one only if its middle lies below that band's top, so a lower way can be missed. A band starts with 5 to 9 images between its ends, and has springs of 1 eV/Å² and the improved tangent. FIRE moves it to 0.3 eV/Å or for 25 steps, and then, with its top image climbing and looser limits for the others, to 0.04 eV/Å or for 80 steps. A band that passes a resting place is split there. A top image that hasn't settled is then moved on its own, by BFGS. A hop is given up if its ends relax to other places, if over 0.12 eV/Å is left on its top image, or if an atom jumps over 2.2 Å between images. In a larger cell BFGS relaxes each form and saddle to 0.01 eV/Å or for 110 steps, with a saddle kept from moving along its band. Any band still running 120 minutes into the search is stopped, and so is any relaxation at 180 minutes.", "Fixed settings of DFT's correction of a hop: it takes up to 10 quasi-Newton steps, which start from the potential's force constants and move no atom over 0.2 Å. They end once the next is predicted to change the energy by under 0.02 eV, or 0.06 after the last that is allowed, and that change is added. A saddle whose first forces reach 0.15 eV/Å (rms) is also tested by a step off it, if any step is left."], "caution": "Some of these results are doubtful; see the notes after them.", "structure": {"cell": {"a": 2.993, "c": 3.269}, "sites": [["Al", "1a", 0, 0, 0], ["B", "2d", "1/3", "2/3", 0.5]], "relaxed_in": "r²SCAN", "starting_structure": "a calculated one from the Materials Project"}, "values": {"barrier_eV": 0.61, "path_crosses_the_crystal": "in all three directions", "hops_calculated_in_DFT": [{"between": "form A and form C", "atoms_move_by_Å": [1.21, 0.77], "saddle_above_the_lowest_form_eV": 0.61}], "energy_above_the_lowest_form_eV": {"form A": 0.0, "form B": 0.21, "form C": 0.58}, "neighbours_of_the_atom_that_moves_farthest": {"at_the_limiting_saddle": "4 B at 1.77 to 2.00 Å and 2 Al at 1.96 Å", "nearest_other_atom_there": "Al at 2.33 Å"}, "by_the_learned_potential_alone": {"barrier_without_size_correction_eV": null, "energies_along_the_limiting_hop_without_size_correction_eV": [0.0, 0.02, 0.05, 0.02, -0.01, 0.16, 0.38, 0.3, 0.24], "limiting_hop_bows_by_Å": 0.2}}, "ground_state": {"method": "r²SCAN", "program": "dft", "energy_above_hull_meV_per_atom": 18, "magnetic_order": "none"}, "notes_on_the_results": {"notes": ["As the potential relaxes it in this supercell, without DFT, the interstitial can rest in several forms. Form A is a pair of B atoms 1.54 Å apart, in place of one on a site of B. Form B, which is 0.03 eV higher, is at (0.33, 0.67, 0.19), with 2 B at 1.61 to 1.85 Å, 3 more B at 1.91 Å and 3 Al at 2.09 Å. Form C, which is 0.24 eV higher, is at (0.00, 0.50, 0.00), with 4 B at 1.80 Å and 2 Al at 1.96 Å.", "The barrier isn't corrected for the strain between the defect and its periodic copies, which is often worth 0.1 eV. The potential's correction, from a cell of 243 atoms (13.3 Å), wasn't applied, since the potential misses r²SCAN's energy for a form or saddle here by over 0.2 eV.", "In the potential, and before any correction for the cell's size, the limiting hop has a resting place on the way, 0.39 eV below the saddle.", "On the potential's interstitial and saddle, r²SCAN found forces of 0.16 eV/Å (rms). Relaxing them in r²SCAN moved atoms by up to 0.27 Å. That took 1 step for the interstitial and 4 steps for the saddle.", "Of 5 candidate hops, the potential has a finished band for 1. Those with no finished band include one from form A to form B, of 0.77 Å along c, whose roughly relaxed middle lies at 0.03 eV.", "The potential's own barrier has no value, since the interstitial's forms shift against each other by 0.26 eV between supercells of 81 and 243 atoms. Taken as they stand, its energies give 0.38 eV in this supercell."]}, "run_times": {"this_property": ["The learned potential PET-MAD, relaxations and nudged elastic bands for an interstitial's hops, then single points of the smaller cell in PET-OMat (82 atoms, at least 1 path, minima and saddles relaxed again with 244 atoms): 4.9 min on 16 vCPUs (AMD EPYC).", "The learned potential PET-MAD, finite-difference Hessian to precondition DFT's steps, 4 runs (82 atoms): 90 to 98 s each on 4 vCPUs (AMD EPYC), summing to 6.2 min.", "r²SCAN single point, 11 runs (82 atoms, 5×5×5 k-mesh): 28 to 93 s each on 16 vCPUs (AMD EPYC), summing to 9.6 min.", "Together these used 4.3 vCPU-hours."]}}